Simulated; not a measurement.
{"formula": "MnFeP2", "space_group": "P2_1/m", "property": "Bader charges", "method": {"name": "r²SCAN, with Bader's analysis of the density", "program": "our DFT code", "known_error": "In our tests on over 100 crystals, our DFT code's and VASP's mean charges of an element differed by 0.01 e in the median, and by about 0.3 e at most, in perchlorates, where our DFT code's match a calculation with all the electrons."}, "notes": ["A Bader charge is not an oxidation state: in a salt it's usually smaller, and in an alloy it also counts how the atoms share the space.", "Our own script averages the atoms' charges, and gives any maximum of the density on a bond between two like atoms of a non-metal or metalloid to those atoms.", "Electrons between the atoms, as in an electride, count as an atom's unless the density has a maximum there.", "The remaining notes are on the crystal's structure and ground state.", "r²SCAN puts the magnetic metals Cr, Fe and Co too low in energy beside many of their compounds, so one that has been made can seem unstable, most of all where that element is among its competing phases.", "r²SCAN can give a metal moments that are too large, or that the real one lacks, and can choose the wrong order."], "caution": "The crystal's structure or ground state is in some doubt; see the notes after the results.", "values": {"mean_charges_e": {"Mn": 0.7, "Fe": 0.43, "P": -0.57}, "mean_basin_volumes_Å3": {"Mn": 9.3, "Fe": 9.5, "P": 14.3}}, "structure": {"cell": {"a": 5.193, "b": 3.145, "c": 5.798, "beta": 90.3}, "sites": [["Mn", "2e", 0.0032, 0.25, 0.1955], ["Fe", "2e", 0.5053, 0.25, 0.2989], ["P", "2e", 0.1944, 0.25, 0.5683], ["P", "2e", 0.6844, 0.25, 0.9288]], "relaxed_in": "r²SCAN", "starting_structure": "a calculated one from the Open Quantum Materials Database"}, "ground_state": {"method": "r²SCAN", "program": "our DFT code", "energy_above_hull_meV_per_atom": 18, "magnetic_order": "antiferromagnetic"}, "notes_on_the_results": {"notes": ["The remaining notes are on the crystal's structure and ground state.", "Another structure of this formula, one from the Materials Project in space group Pmc2_1, lies 14 meV per atom below the crystal."]}, "run_times": {"this_property": ["Our DFT code, r²SCAN single point with Bader charges (16 atoms, 450 k-points, spin-polarised): 64 s on 16 vCPUs (Intel Xeon)."]}}